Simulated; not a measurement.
{"reaction": "ReCp(CO)2(NCMe) → ReCp(CO)(NCMe) + CO", "what": "Loss of CO from (acetonitrile)dicarbonyl(cyclopentadienyl)rhenium as a neutral molecule, in the gas", "ligands": {"Cp": "cyclopentadienyl", "CO": "carbonyl", "NCMe": "acetonitrile"}, "about": "Each species is calculated as one uncharged molecule in vacuum, in its lowest form found, whatever its form in a real solid, liquid or vapour. Molecules are chosen to fill series, and some have never been made.", "series": ["Loss of CO from ReCp(CO)2Z (Z neutral) as a neutral molecule, in the gas"], "method": {"program": "The DFT code, in Gaussian basis sets, with all electrons and scalar relativity (X2C).", "structures": "Shapes, conformers and spins were searched with the learned potential OrbMol-v2. The lowest few of each spin were then relaxed in PBE0-D3(BJ), which also gave the harmonic vibrations. That used x2c-TZVPPall on C and H, and the energies' basis on other atoms.", "energies": "Single points on those structures, each with a search for lower electronic states, in x2c-TZVPPall (quadruple zeta from K on) with added diffuse functions, and with no counterpoise correction. Open shells are unrestricted, and so is a singlet where that lowers it. Each species has the spin that is lowest in ωB97M-V, which is the main method. ωB97M(2) is a double hybrid. Its second-order term can fail badly for a partly filled d shell, above all in the first row.", "CCSD(T)": "On restricted Hartree–Fock orbitals, in x2c-TZVPPall, plus MP2's change on going to x2c-QZVPPall with added diffuse functions. Hf to Hg instead have cc-pwCVTZ-PP and cc-pwCVQZ-PP, with core potentials. The valence is correlated, with any shells just under it, and the rest is frozen. It isn't extrapolated to a complete basis.", "thermal_terms": "An ideal gas at 1 bar, of rigid rotors with PBE0-D3(BJ)'s unscaled harmonic vibrations. The entropy of modes under about 100 cm⁻¹ is damped by Grimme's formula. Only one conformer counts, so entropies and free energies of floppy molecules are rough. All the methods share these terms, and the spin–orbit shift.", "charges_and_bond_orders": "Intrinsic charges and spin populations come from the DFT code's own form of intrinsic atomic orbitals, and bond orders are Wiberg–Mayer indices in similar orbitals.", "spin_orbit_coupling": "Its shift is that of self-consistent two-component PBE0, in a triple-zeta basis with spin–orbit core potentials on heavy atoms. A light degenerate radical has its first-order lowering instead, and a free F, Cl or Br atom has its hydride's shift plus that lowering (an atom's from the DFT code's built-in PBE atom)."}, "check_against_measurements": "This reaction counts as unchecked, as the check had too few cases like it. On 25 measured binding enthalpies of neutral ligands (mostly CO on transition metals, and amines and ethers on group 13), ωB97M-V is off by a mean of 13 kJ/mol (12%), and misses the marks that were set beforehand.", "check_of_the_search": "Of 139 random reactions that were searched again, with 2.5 times the effort and other random starts, 0 of 263 species and 2 of 32 saddles came out over 4 kJ/mol lower. The largest fall in a barrier was 41 kJ/mol (13%). The reaction enthalpies moved by a mean of 0.1 kJ/mol (0.04%). That leaves out 1 whose repeat hadn't ended.", "doubts": ["Some of these results are doubtful; see the notes after them."], "the_broken_bond_in_PBE0-D3(BJ)": {"ligand": "CO", "distances_Å": {"Re–C": 1.891}, "bond_order": 1.25, "relaxed_force_constant_N_per_m": 407, "ligand's_intrinsic_charge_e": -0.17, "ligand's_Bader_charge_e": -0.38, "electronic_energy_to_part_the_unrelaxed_fragments_kJ_per_mol": 342}, "species": [{"species": "ReCp(CO)2(NCMe)", "name": "(acetonitrile)dicarbonyl(cyclopentadienyl)rhenium", "formula": "C9H8NO2Re", "spin": "singlet", "spins_tried": ["singlet", "triplet", "quintet"], "starts_relaxed": {"by the learned potential": 44, "by DFT, until clearly higher": 6}, "in_PBE0-D3(BJ)": {"bonds_to_the_centre": [{"ligand": "Cp", "count": 1, "binds": "by 5 of its 5 possible donor atoms", "distances_Å": {"Re–C": [2.245, 2.245, 2.306, 2.307, 2.313]}, "sum_of_those_bonds'_orders": 1.34, "ligand's_intrinsic_charge_e": -0.35}, {"ligand": "CO", "count": 2, "distances_Å": {"Re–C": 1.891}, "bond_order": 1.25, "relaxed_force_constant_N_per_m": 407, "ligand's_intrinsic_charge_e": -0.17}, {"ligand": "NCMe", "count": 1, "distances_Å": {"Re–N": 2.013}, "bond_order": 0.61, "relaxed_force_constant_N_per_m": 236, "ligand's_intrinsic_charge_e": 0.08}], "angles_degrees": {"C–Re–C": [89], "C–Re–Cp": [125], "C–Re–N": [92], "Cp–Re–N": [124]}, "centre's_charge_e": {"intrinsic": 0.61, "Bader": 1.26}, "dipole_moment_D": 6.47, "highest_filled_level_eV": -5.43, "orbital_gap_eV": 4.84, "zero_point_energy_kJ_per_mol": 392.3, "entropy_at_298_K_J_per_mol_K": 491, "strongest_harmonic_infrared_bands_[cm⁻¹,km/mol]": [[811, 34], [992, 46], [1995, 1252], [2049, 1100], [2366, 226]], "atoms_Å": "Re 0.000 0.000 0.000; C 1.099 1.098 1.714; C 0.127 1.978 1.179; C -1.152 1.362 1.364; C -0.953 0.123 2.029; C 0.451 -0.037 2.261; H 2.166 1.260 1.698; H 0.315 2.939 0.728; H -2.104 1.784 1.086; H -1.728 -0.558 2.343; H 0.925 -0.861 2.769; C -0.920 0.535 -1.564; O -1.530 0.908 -2.472; C -0.555 -1.779 -0.322; O -0.936 -2.863 -0.449; C 3.953 -0.613 -2.286; C 2.709 -0.424 -1.577; N 1.708 -0.284 -1.027; H 3.796 -0.482 -3.359; H 4.343 -1.617 -2.110; H 4.695 0.115 -1.953"}}, {"species": "ReCp(CO)(NCMe)", "name": "(acetonitrile)(carbonyl)(cyclopentadienyl)rhenium", "formula": "C8H8NORe", "spin": "singlet", "spins_tried": ["singlet", "triplet", "quintet"], "electronic_energies_of_other_low_spins_over_this_one_kJ_per_mol": {"triplet": {"ωB97M-V": 14.3, "PBE0-D3(BJ)": 15.0, "r²SCAN-D4": 12.6, "ωB97M(2)": 32.7}}, "starts_relaxed": {"by the learned potential": 72, "by DFT, until clearly higher": 4}, "in_PBE0-D3(BJ)": {"bonds_to_the_centre": [{"ligand": "Cp", "count": 1, "binds": "by 5 of its 5 possible donor atoms", "distances_Å": {"Re–C": [2.149, 2.165, 2.24, 2.251, 2.256]}, "sum_of_those_bonds'_orders": 2.01, "ligand's_intrinsic_charge_e": -0.31}, {"ligand": "CO", "count": 1, "distances_Å": {"Re–C": 1.888}, "bond_order": 1.33, "relaxed_force_constant_N_per_m": 376, "ligand's_intrinsic_charge_e": -0.23}, {"ligand": "NCMe", "count": 1, "distances_Å": {"Re–N": 1.99}, "bond_order": 0.66, "relaxed_force_constant_N_per_m": 230, "ligand's_intrinsic_charge_e": 0.05}], "angles_degrees": {"C–Re–Cp": [122], "C–Re–N": [98], "Cp–Re–N": [132]}, "centre's_charge_e": {"intrinsic": 0.49, "Bader": 1.05}, "dipole_moment_D": 6.43, "highest_filled_level_eV": -4.81, "orbital_gap_eV": 2.96, "zero_point_energy_kJ_per_mol": 366.4, "entropy_at_298_K_J_per_mol_K": 457, "strongest_harmonic_infrared_bands_[cm⁻¹,km/mol]": [[327, 37], [988, 66], [1012, 27], [1980, 1419], [2305, 322]], "atoms_Å": "Re 0.000 0.000 0.000; C -0.698 0.336 2.113; C -1.600 -0.557 1.466; C -2.135 0.133 0.339; C -1.560 1.448 0.291; C -0.710 1.582 1.443; H -0.109 0.097 2.986; H -1.840 -1.559 1.781; H -2.851 -0.262 -0.364; H -1.830 2.227 -0.404; H -0.141 2.457 1.718; C -0.310 -1.319 -1.315; O -0.668 -2.123 -2.074; C 3.452 2.228 -2.041; C 2.367 1.528 -1.400; N 1.473 0.968 -0.923; H 3.051 3.006 -2.696; H 4.051 1.543 -2.645; H 4.097 2.702 -1.300"}}, {"species": "CO", "name": "carbon monoxide", "formula": "CO", "smiles": "[C-]#[O+]", "spin": "singlet"}], "notes_on_the_results": {"doubts": ["In ωB97M-V the triplet of ReCp(CO)(NCMe) is only 14 kJ/mol higher, which is too little to be sure of its spin."]}, "run_times": ["search over shapes, conformers and spins, with the learned potential OrbMol-v2, 3 runs (2 to 21 atoms): 11 to 242 s each on 4 vCPUs (AMD EPYC, Intel Xeon).", "PBE0-D3(BJ) relaxations and vibrations, in the DFT code (21 atoms): 1,260 s on 16 vCPUs (AMD EPYC).", "single points in four functionals, with PBE0's charges and bond orders, in the DFT code (21 atoms): 198 s on 16 vCPUs (AMD EPYC).", "PBE0-D3(BJ) relaxations and vibrations, in the DFT code (19 atoms): 3,720 s on 8 vCPUs (AMD EPYC).", "single points in four functionals, with PBE0's charges and bond orders, in the DFT code, 2 runs (19 atoms): 676 to 1,643 s each on 8 vCPUs (AMD EPYC).", "PBE0-D3(BJ) relaxations and vibrations, in the DFT code (2 atoms): 6 s on 4 vCPUs (AMD EPYC).", "single points in four functionals, with PBE0's charges and bond orders, in the DFT code (2 atoms): 9 s on 4 vCPUs (AMD EPYC).", "PBE0 single points without and with spin–orbit coupling, in the DFT code, 2 runs (19 to 21 atoms): 38 to 76 s each on 8 vCPUs (AMD EPYC).", "CCSD(T) in a triple-zeta basis, and MP2 in a quadruple-zeta one, in the DFT code, 2 runs (19 to 21 atoms): 35 to 43 s each on one H200.", "PBE0 single points without and with spin–orbit coupling, in the DFT code (2 atoms): 3 s on 4 vCPUs (AMD EPYC).", "CCSD(T) in a triple-zeta basis, and MP2 in a quadruple-zeta one, in the DFT code (2 atoms): 3 s on 4 vCPUs (AMD EPYC).", "PBE0-D3(BJ) single points of the two unrelaxed fragments, in the DFT code (19 atoms): 131 s on 8 vCPUs (AMD EPYC)."]}